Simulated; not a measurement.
{"material": "amorphous SiO₂/largely crystalline HfO₂ with an oxide layer of 50% La and 50% Sc", "family": "dipole layers between amorphous silica and largely crystalline hafnia", "design": {"dopant": "La", "codopant": "Sc", "share": 50}, "added_cations_1e14_per_cm2": {"La": 3.63, "Sc": 3.63}, "method": "Learned potentials made this structure. NEP89 quenched the two films, and PET-MAD relaxed them, and then, with every mass set to 25 u, melted the middle of the stack at 5000 K, held it at 3200 K for 4.5 ps, cooled it to 1400 K in 9 ps and then to 100 K, and relaxed it. r²SCAN at 500 eV (PAW, Γ point, dipole correction) then relaxed it for up to 12 steps, towards 0.12 eV/Å. Atoms tagged 0 stayed where the potentials put them, and those tagged 2 moved as one body. The undoped stacks' and crystalline oxides' values were calculated beforehand in the DFT code, with the same PAW files. A threshold shift is the vacuum step of a blank, which is the same stack with a layer of HfO₂, less this stack's.", "check_against_measurements": "This method missed its check: for six elements, differences between mean shifts were 0.32 V off, where 0.25 was allowed and predicting no change gives 0.44. That supports a large change's direction, and not its size. The other quantities are unchecked. Measured with Sc alone, in other stacks: −0.05 V for a whole film of its oxide, with fixed charge taken out (Adachi et al., ECS Transactions 11(4), 157, 2007).", "limits": "There is no silicon channel, gate metal or fixed charge, and the layer was put at the interface by hand. The potentials have no explicit long-range electrostatics. PET-MAD's energies favour large dipoles more than r²SCAN's do, so it probably exaggerates differences between layers. The slab's free faces can set its gap. The melt's height is fixed by an assumed volume for each oxide, which the added thickness mostly repeats.", "note": "This is one small glass. Its step scatters from glass to glass by 0.6 to 1.2 V, depending on the layer, so only the mean of many is a prediction. A state's shares are as the DFT code divides it among the atoms, and another division would give other shares.", "zero_of_the_shifts": "The blank only adds HfO₂ to HfO₂, which should shift nothing, yet its vacuum step lies 0.26 ± 0.05 V from that of the stack with no layer, for an unknown cause. So the zero of these shifts is unsure by about that much, and those from the blank were mostly more negative than the measured ones.", "threshold_shift_of_all_cells_V": {"mean": -0.437, "standard_error": 0.065, "cells": 128, "mean_from_the_stack_with_no_layer": -0.172}, "r2SCAN": {"vacuum_step_hafnia_less_silica_eV": 0.234, "slab_gap_eV": 3.807, "highest_filled_state_shares": {"Si": 0.0, "O": 0.93, "Hf": 0.07, "Sc": 0.01, "La": 0.0}, "lowest_empty_state_shares": {"Si": 0.18, "O": 0.56, "Hf": 0.0, "Sc": 0.05, "La": 0.2}, "threshold_shift_V": -2.538, "largest_force_left_eV_per_angstrom": 0.295, "dopants": {"La": {"effective_coordination_number": 5.3, "oxygen_bond_angstrom": 2.382, "share_of_its_oxygens_on_Si": 0.52, "share_of_its_oxygens_on_Hf": 0.61}, "Sc": {"effective_coordination_number": 4.77, "oxygen_bond_angstrom": 2.049, "share_of_its_oxygens_on_Si": 0.62, "share_of_its_oxygens_on_Hf": 0.52}}, "Si_O_Si_bridges": 37, "oxygens_on_one_Si": 22, "O_O_bonds": 0}, "structure_from_the_learned_potentials": {"cell_angstrom": [10.5, 10.5, 29.0], "elements": "Si O Si Si Si O O Si O O Si O O O O O Si O Si O O O O Si O Si Si O O O O Si O O O Si Si Si O O O Si Si Si Si O Si O O O O O O Si O O Si O O O O O O O O O Si O O Si O O Hf Hf O O O O Hf O Hf O O O O O O O Hf O O O O Hf Hf O O O Hf Hf O O Hf Hf O O O Hf O O O O O O O Hf Hf O Hf O O O O O O O O Hf O Hf O Hf Hf O O Hf O Hf O Hf O Hf Hf O Sc O Sc O O O O La Sc O O Sc La O O La O La O O", "tags": "00010100000110000111010101100011010000111011011010101100001101001110101121222121112211121121222212212221221122112221221111221112121121122122111111111111111111111111", "positions_angstrom": [[4.517, 4.554, 6.219], [3.075, 4.313, 6.913], [4.161, 9.939, 6.236], [8.968, 6.772, 11.425], [8.043, 7.101, 6.302], [4.691, 8.542, 11.026], [4.951, 3.144, 5.563], [3.866, 0.668, 8.717], [1.1, 3.578, 8.579], [8.564, 9.489, 8.668], [5.426, 1.963, 6.58], [9.022, 0.366, 10.935], [2.357, 8.983, 14.719], [9.339, 2.092, 8.308], [1.422, 2.11, 6.472], [8.844, 5.83, 5.706], [1.598, 0.598, 7.053], [3.762, 6.648, 14.936], [4.061, 7.109, 10.557], [6.029, 5.06, 13.095], [9.036, 8.365, 6.364], [4.34, 0.616, 10.275], [6.899, 2.22, 7.145], [10.134, 0.452, 14.351], [2.257, 0.732, 8.531], [7.15, 2.553, 16.64], [9.229, 9.481, 10.181], [7.51, 6.721, 7.8], [4.508, 1.939, 7.934], [8.569, 0.456, 6.411], [8.188, 3.669, 12.68], [1.136, 7.796, 10.734], [5.689, 4.797, 7.326], [5.745, 0.139, 12.598], [2.621, 10.382, 6.017], [6.006, 6.187, 8.098], [9.541, 4.578, 6.421], [8.461, 1.982, 6.926], [7.855, 9.59, 16.533], [5.18, 6.24, 9.575], [0.336, 9.048, 10.06], [9.264, 9.726, 7.2], [4.615, 10.075, 11.606], [0.388, 10.148, 17.349], [1.624, 3.633, 7.026], [2.543, 7.404, 9.935], [2.012, 9.433, 13.235], [5.227, 0.574, 5.765], [3.805, 5.958, 11.659], [0.638, 4.596, 6.162], [0.896, 3.557, 16.017], [5.017, 7.252, 7.378], [0.816, 0.004, 13.325], [7.063, 4.566, 11.934], [9.304, 4.631, 8.055], [4.519, 5.859, 5.228], [5.155, 7.275, 5.751], [0.322, 10.137, 7.245], [8.894, 9.889, 14.11], [3.249, 10.271, 12.52], [6.736, 7.377, 5.367], [0.69, 8.586, 17.066], [4.384, 8.617, 5.33], [4.37, 9.854, 7.876], [8.493, 8.254, 10.96], [9.886, 3.355, 10.513], [2.444, 3.004, 16.145], [8.979, 3.137, 5.904], [2.525, 3.032, 17.813], [10.008, 3.449, 8.94], [3.759, 3.337, 12.48], [9.749, 1.918, 13.789], [3.844, 2.921, 22.252], [1.857, 7.308, 15.904], [9.087, 1.51, 21.766], [3.846, 1.549, 23.726], [2.096, 4.039, 21.949], [2.809, 1.455, 15.678], [0.345, 2.925, 22.247], [9.309, 4.64, 18.152], [5.262, 10.215, 19.77], [7.102, 5.425, 19.429], [5.592, 1.511, 21.766], [3.841, 6.809, 23.697], [8.152, 1.84, 17.664], [1.75, 0.263, 18.009], [9.732, 10.355, 18.502], [2.099, 9.296, 21.938], [5.728, 7.025, 19.37], [5.946, 8.894, 18.319], [7.344, 4.37, 23.77], [3.445, 8.26, 17.121], [3.84, 4.367, 23.772], [0.347, 8.179, 22.218], [5.592, 5.517, 23.335], [9.092, 4.036, 21.955], [0.067, 7.906, 20.062], [3.85, 9.605, 23.756], [9.097, 0.255, 23.343], [6.947, 10.082, 14.907], [5.592, 4.037, 21.96], [0.346, 4.369, 23.764], [7.347, 8.176, 22.222], [5.592, 3.897, 19.488], [0.343, 6.809, 23.69], [5.59, 6.764, 21.744], [3.939, 2.883, 20.139], [9.302, 6.313, 19.735], [5.601, 9.294, 21.94], [2.096, 6.769, 21.739], [4.433, 0.802, 18.251], [6.153, 3.545, 17.555], [7.341, 1.551, 23.727], [0.348, 9.607, 23.756], [0.346, 1.55, 23.717], [8.796, 1.594, 19.519], [3.848, 8.177, 22.219], [7.341, 6.809, 23.698], [5.085, 7.774, 15.921], [1.684, 5.87, 17.382], [0.618, 5.366, 19.79], [7.957, 3.734, 15.888], [9.088, 6.766, 21.74], [7.351, 9.606, 23.761], [7.452, 7.936, 20.163], [0.032, 0.398, 15.932], [0.323, 6.772, 14.847], [2.096, 5.517, 23.328], [5.929, 6.529, 17.248], [7.341, 2.923, 22.253], [0.393, 2.446, 19.625], [8.033, 9.099, 18.443], [9.094, 5.517, 23.33], [4.213, 8.226, 20.091], [4.419, 5.497, 19.38], [5.599, 0.255, 23.344], [2.1, 1.513, 21.764], [0.76, 4.194, 18.19], [9.096, 9.294, 21.938], [2.099, 0.255, 23.342], [6.481, 1.603, 15.491], [2.545, 1.539, 19.502], [7.637, 5.361, 17.218], [7.378, 0.134, 19.732], [3.474, 10.335, 16.818], [8.364, 6.132, 15.587], [9.14, 2.1, 11.821], [4.979, 9.862, 15.522], [9.031, 6.622, 13.015], [3.485, 0.117, 20.42], [6.27, 3.638, 10.844], [4.193, 3.81, 10.417], [4.143, 5.138, 13.577], [7.338, 2.86, 20.147], [8.644, 7.183, 18.03], [8.954, 7.701, 14.643], [9.664, 4.486, 14.486], [6.691, 8.121, 14.638], [1.626, 8.213, 12.233], [4.417, 1.769, 14.018], [7.825, 5.703, 10.989], [2.143, 7.231, 19.279], [0.022, 6.593, 10.827], [3.5, 3.808, 15.175]]}, "structure_after_r2SCAN": {"cell_angstrom": [10.5, 10.5, 29.0], "elements": "Si O Si Si Si O O Si O O Si O O O O O Si O Si O O O O Si O Si Si O O O O Si O O O Si Si Si O O O Si Si Si Si O Si O O O O O O Si O O Si O O O O O O O O O Si O O Si O O Hf Hf O O O O Hf O Hf O O O O O O O Hf O O O O Hf Hf O O O Hf Hf O O Hf Hf O O O Hf O O O O O O O Hf Hf O Hf O O O O O O O O Hf O Hf O Hf Hf O O Hf O Hf O Hf O Hf Hf O Sc O Sc O O O O La Sc O O Sc La O O La O La O O", "tags": "00010100000110000111010101100011010000111011011010101100001101001110101121222121112211121121222212212221221122112221221111221112121121122122111111111111111111111111", "positions_angstrom": [[4.517, 4.554, 6.219], [3.075, 4.313, 6.913], [4.161, 9.939, 6.236], [9.01, 6.777, 11.376], [8.043, 7.101, 6.302], [4.69, 8.447, 10.919], [4.951, 3.144, 5.563], [3.866, 0.668, 8.717], [1.1, 3.578, 8.579], [8.564, 9.489, 8.668], [5.426, 1.963, 6.58], [8.973, 0.348, 10.855], [2.411, 8.903, 14.564], [9.339, 2.092, 8.308], [1.422, 2.11, 6.472], [8.844, 5.83, 5.706], [1.598, 0.598, 7.053], [3.803, 6.51, 14.71], [3.993, 7.049, 10.452], [5.948, 5.082, 12.725], [9.036, 8.365, 6.364], [4.404, 0.56, 10.237], [6.899, 2.22, 7.145], [10.14, 0.366, 14.024], [2.257, 0.732, 8.531], [7.281, 2.278, 16.23], [9.236, 9.454, 10.159], [7.51, 6.721, 7.8], [4.508, 1.939, 7.934], [8.569, 0.456, 6.411], [8.053, 3.608, 12.524], [1.162, 7.785, 10.609], [5.689, 4.797, 7.326], [5.917, -0.077, 12.434], [2.621, 10.382, 6.017], [6.006, 6.187, 8.098], [9.541, 4.578, 6.421], [8.461, 1.982, 6.926], [7.972, 8.984, 15.981], [5.173, 6.202, 9.542], [0.343, 9.065, 10.013], [9.264, 9.726, 7.2], [4.69, 9.961, 11.499], [0.315, 9.891, 16.895], [1.624, 3.633, 7.026], [2.534, 7.406, 9.743], [2.096, 9.395, 13.087], [5.227, 0.574, 5.765], [3.625, 5.883, 11.497], [0.638, 4.596, 6.162], [0.934, 3.343, 15.653], [5.017, 7.252, 7.378], [0.892, -0.051, 13.073], [7.057, 4.557, 11.675], [9.304, 4.631, 8.055], [4.519, 5.859, 5.228], [5.155, 7.275, 5.751], [0.322, 10.137, 7.245], [8.967, 9.757, 13.761], [3.388, 10.223, 12.46], [6.736, 7.377, 5.367], [0.378, 8.357, 16.309], [4.384, 8.617, 5.33], [4.37, 9.854, 7.876], [8.492, 8.238, 10.906], [9.927, 3.38, 10.51], [2.464, 2.789, 15.799], [8.979, 3.137, 5.904], [2.538, 2.719, 17.448], [10.008, 3.449, 8.94], [3.861, 3.217, 12.272], [9.761, 1.841, 13.486], [3.89, 2.648, 21.834], [1.977, 7.015, 15.597], [9.133, 1.238, 21.349], [3.892, 1.276, 23.309], [2.143, 3.766, 21.532], [2.826, 1.269, 15.264], [0.391, 2.652, 21.83], [9.346, 4.351, 17.794], [5.277, 9.868, 19.311], [7.146, 5.115, 19.051], [5.638, 1.238, 21.348], [3.888, 6.536, 23.28], [8.32, 1.595, 17.229], [1.707, -0.154, 17.62], [9.698, 10.024, 18.085], [2.145, 9.023, 21.52], [5.779, 6.689, 18.992], [5.939, 8.525, 17.769], [7.39, 4.097, 23.353], [3.376, 8.03, 16.858], [3.887, 4.094, 23.355], [0.393, 7.906, 21.801], [5.638, 5.244, 22.918], [9.139, 3.763, 21.538], [0.151, 7.584, 19.636], [3.896, 9.332, 23.339], [9.143, -0.018, 22.926], [6.943, 9.708, 14.335], [5.638, 3.764, 21.543], [0.392, 4.097, 23.347], [7.393, 7.903, 21.805], [5.639, 3.564, 19.095], [0.39, 6.536, 23.272], [5.636, 6.491, 21.326], [3.979, 2.57, 19.716], [9.395, 5.996, 19.362], [5.648, 9.021, 21.524], [2.142, 6.496, 21.322], [4.332, 0.459, 17.862], [6.202, 3.152, 17.172], [7.388, 1.278, 23.31], [0.394, 9.334, 23.339], [0.392, 1.277, 23.3], [8.824, 1.281, 19.114], [3.894, 7.904, 21.802], [7.388, 6.537, 23.281], [5.181, 7.619, 15.748], [1.686, 5.612, 17.038], [0.673, 5.004, 19.446], [7.968, 3.546, 15.493], [9.134, 6.493, 21.323], [7.397, 9.333, 23.344], [7.43, 7.72, 19.739], [0.014, 0.359, 15.609], [0.556, 6.406, 14.446], [2.142, 5.244, 22.911], [5.948, 6.155, 16.882], [7.388, 2.65, 21.836], [0.403, 2.127, 19.206], [8.028, 8.778, 17.965], [9.14, 5.244, 22.913], [4.283, 7.947, 19.669], [4.457, 5.186, 19.023], [5.645, -0.018, 22.928], [2.146, 1.24, 21.347], [0.758, 3.841, 17.849], [9.143, 9.021, 21.521], [2.146, -0.018, 22.925], [6.688, 1.287, 15.08], [2.627, 1.175, 19.102], [7.687, 5.092, 16.861], [7.342, -0.148, 19.204], [3.369, 10.05, 16.338], [8.519, 5.985, 15.335], [9.003, 2.083, 11.661], [5.063, 9.705, 15.281], [9.098, 6.647, 12.943], [3.594, -0.16, 20.115], [6.357, 3.637, 10.513], [4.214, 3.78, 10.243], [4.122, 5.042, 13.356], [7.386, 2.557, 19.726], [8.682, 6.88, 17.698], [9.346, 7.619, 14.751], [9.75, 4.396, 14.158], [6.455, 7.845, 14.176], [1.766, 8.174, 12.07], [4.6, 1.704, 13.851], [7.925, 5.685, 10.845], [2.26, 6.825, 18.955], [0.048, 6.594, 10.712], [3.571, 3.646, 14.937]]}, "run_times": ["melt and quench of 2 cells with the learned potential PET-MAD, 64 runs (164 atoms): 2,180 to 5,998 s each on 4 vCPUs (AMD EPYC, Intel Xeon).", "r²SCAN relaxation, 128 runs (164 atoms): 141 to 934 s each on 16 vCPUs (AMD EPYC, Intel Xeon).", "HSE06 single point, 4 runs (164 atoms): 595 to 769 s each on 16 vCPUs (AMD EPYC, Intel Xeon)."]}